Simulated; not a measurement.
{"formula": "CoGaAlO4", "space_group": "P4_1", "property": "effective masses", "method": {"name": "r²SCAN+U without spin–orbit coupling or phonons, as the bare bands' conductivity masses, averaged over each edge's carriers at 300 K", "program": "The DFT code and BoltzTraP2 26.3.1"}, "notes": ["A carrier's mass is the harmonic mean over directions.", "The distance to the next band is the least at one k-point, among the states within 0.1 eV of the edge.", "The moments are held in their order, which a real crystal may have lost at 300 K. Another order, even of nearly the same energy, can halve or double a heavy mass.", "These masses can depend strongly on the U, and with the same U two codes differed by a quarter in one of our tests. Real carriers in such a crystal may hop as small polarons, which are left out.", "The remaining notes are on the crystal's structure and ground state.", "In our tests on oxides, the gap in r²SCAN with a U missed measured ones by 0.5 eV on average, and was about as often too wide as too narrow.", "r²SCAN+U can choose the wrong magnetic order, or give one to a crystal that really has none.", "With a U, an order of the d orbitals can distort a crystal far more than it really does."], "caution": "Some of these results are doubtful; see the notes after them.", "structure": {"cell": {"a": 5.818, "c": 8.104}, "sites": [["Co", "4a", 0.0002, 0.245, 0], ["Ga", "4a", 0.2566, 0.7427, 0.1243], ["Al", "4a", 0.2481, 0.4994, 0.7489], ["O", "4a", 0.0152, 0.7271, 0.7549], ["O", "4a", 0.0178, 0.268, 0.7424], ["O", "4a", 0.2674, 0.4845, 0.9842], ["O", "4a", 0.2697, 0.5138, 0.5149]], "relaxed_in": "r²SCAN+U (U = 2.3 eV on Co)", "starting_structure": "a calculated one from the Open Quantum Materials Database"}, "values": {"electron_mass_mₑ": 0.36, "electron_masses_by_direction_mₑ": {"in the ab plane": 0.35, "along c": 0.36}, "electron_density_of_states_mass_mₑ": 0.35, "effective_density_of_conduction_states_at_300_K_per_cm3": 5.2e+18, "distance_to_the_next_conduction_band_of_its_spin_eV": 0.22, "hole_mass_mₑ": 32, "hole_masses_by_direction_mₑ": {"in the ab plane": 39, "along c": 24}, "hole_density_of_states_mass_mₑ": 21, "effective_density_of_valence_states_at_300_K_per_cm3": 2.4e+21, "distance_to_the_next_valence_band_of_its_spin_eV": 0.0}, "ground_state": {"method": "r²SCAN+U", "program": "dft", "energy_above_hull_meV_per_atom": 6, "magnetic_order": "antiferromagnetic"}, "notes_on_the_results": {"notes": ["The magnetic cell is twice as large as the crystal's primitive cell. That folds the bands, so the next band can be the same one, brought from another wavevector.", "The remaining notes are on the crystal's structure and ground state.", "The crystal's structure is within 0.1 Å of space group P4_122.", "The crystal's relaxation began in space group P4_122 with 28 atoms in the primitive cell, and didn't keep that symmetry."], "on_the_method": {"known_error": "We have no test on magnets or on bands as narrow as its holes', whose masses depend strongly on the functional and the U, and whose real carriers often hop as small polarons."}}, "run_times": {"this_property": ["r²SCAN+U single point with band energies, 9 runs (56 atoms, 96 k-points, spin-polarised): from 44 s (bands at 1 k-point) to 7.4 min (bands at 160 k-points) on 16 vCPUs (AMD EPYC), summing to 38 min.", "BoltzTraP2, band interpolation and Boltzmann transport (56 atoms, 32 bands, 267 irreducible k-points): 15 s on 4 vCPUs (AMD EPYC).", "Together these used 10 vCPU-hours."]}}